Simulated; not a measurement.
{"formula": "Li2Ta4O11", "space_group": "R-3c", "property": "surface energy and band edges", "of": {"face": "(1 0 -1 1)", "terminations": ["O (out of TaO5), with Li at 0.49 Å beneath it as cut", "TaO4 (out of TaO5), with Li at 0.53 Å beneath it as cut"]}, "method": {"name": "r²SCAN on a slab", "program": "dft"}, "notes": ["The cut shares one plane's atoms unevenly between the two sides, and a face that ends in a whole plane can have very different values.", "The cut breaks 13.0 Ta–O (1.97 to 2.47 Å) and 3.9 Li–O (2.16 Å) bonds per nm², for the two new faces together.", "The slab's two sides differ, so its energy and stress are their means, and any pair of numbers is in the order of the terminations.", "The slab is bare and stoichiometric. A learned potential (PET-OMat) chose its cut.", "The values leave out spin–orbit coupling.", "The remaining notes are on the crystal's structure and ground state.", "In a wide-gap oxide of Ti, V, Nb, Ta, Mo or W, the gap in r²SCAN is typically 0 to 15% below the measured edge of absorption, by our tests.", "With spin–orbit coupling a gap in r²SCAN is usually too narrow, so it needn't be nearer the real one than the gap without."], "caution": "Some of these results are doubtful; see the notes after them.", "structure": {"cell": {"a": 6.219, "c": 36.579}, "sites": [["Li", "12c", 0, 0, 0.1476], ["Ta", "6b", 0, 0, 0], ["Ta", "18e", 0.3586, 0, 0.25], ["O", "12c", 0, 0, 0.0933], ["O", "18e", 0.756, 0, 0.25], ["O", "36f", 0.0575, 0.2872, 0.531]], "relaxed_in": "r²SCAN", "starting_structure": "a calculated one from the Materials Project", "slab": {"atoms": 102, "thickness_A": 16.0, "surface_cell": {"a": 6.22, "b": 12.71, "gamma": 104.2}}}, "values": {"mean_surface_energy_J_per_m2": null, "ionisation_energy_eV": null, "electron_affinity_eV": null}, "ground_state": {"method": "r²SCAN", "program": "dft", "energy_above_hull_meV_per_atom": 31, "magnetic_order": "none"}, "notes_on_the_results": {"notes": ["As cut, the slab has an electric field inside, from a polar cut or from charge that passes between its sides, and it wasn't relaxed. Another termination of this face needn't have one. Such a field tilts a slab's levels, and makes its energy depend on its thickness. So its figures are unreliable, and none is given as a value."], "on_the_method": {"known_error": "None applies, since it gives no value."}}, "run_times": {"this_property": ["The learned potential PET-OMat, first guess at the structure, which DFT may not use (34 atoms): 10 s on 4 vCPUs (AMD EPYC).", "The learned potential PET-OMat, screening and relaxations of candidate slabs, 5 runs: from 2.3 min (at most 128 atoms, 1 face) to 10 min (at most 200 atoms, 5 faces) on 16 vCPUs (AMD EPYC), summing to 31 min.", "r²SCAN relaxation in a fixed cell, 4 runs (6 k-points, cell with vacuum): from 47 s (68 atoms, 8 steps) to 4.7 min (170 atoms, 13 steps) on 16 vCPUs (AMD EPYC), summing to 8.1 min.", "r²SCAN single point, 19 runs: from 12 s (68 atoms, 2 k-points, cell with vacuum) to 9.8 min (136 atoms, 54 k-points, cell with vacuum) on 16 vCPUs (AMD EPYC), summing to 38 min.", "r²SCAN single point, 3 runs (34 atoms): from 26 s (40 k-points) to 32 s (48 k-points) on 4 vCPUs (AMD EPYC), summing to 85 s.", "r²SCAN single point with band energies, 2 runs (8 k-points, cell with vacuum): 2.2 min (102 atoms, bands at 17 k-points) and 3.5 min (170 atoms, bands at 14 k-points) on 16 vCPUs (AMD EPYC).", "r²SCAN single point with band energies, 2 runs (34 atoms, bands at 1 k-point): 9 s (16 k-points) and 12 s (25 k-points) on 4 vCPUs (AMD EPYC).", "HSE06 single point (34 atoms, 16 k-points): 19 s on 16 vCPUs (AMD EPYC).", "HSE06 single point, 2 runs (2 k-points, cell with vacuum): 46 s (68 atoms) and 80 s (102 atoms) on 16 vCPUs (AMD EPYC).", "Together these used 23 vCPU-hours.", "These runs were for 6 cuts of its faces together."]}}